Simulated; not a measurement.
{"formula": "Mg4HgS5", "space_group": "R3m", "property": "quasiparticle band gap", "method": {"name": "G₀W₀ from r²SCAN, without phonons or spin–orbit coupling, but for the values that name the coupling", "program": "dft", "known_error": "In our tests on 16 semiconductors with heavy atoms, none an oxide, G₀W₀ from r²SCAN missed the measured band gap by 0.2 eV on average without spin–orbit coupling, and by 0.13 with it."}, "notes": ["For the gap with spin–orbit coupling, each band edge is moved as the coupling moves it in r²SCAN.", "Excitons absorb light below this gap: by some tens of meV in a covalent semiconductor, by up to several tenths of an eV in an oxide, and by 1 to 4 eV where molecular ions or separate groups, such as NO₂⁻ or VO₄³⁻, hold them.", "The DFT code gives the quasiparticle levels, and our own scripts extrapolate them in plane waves and k-points and interpolate them onto a denser mesh of k-points."], "values": {"band_gap_eV": 2.69, "gap_type": "direct", "valence_top_at": "Γ", "conduction_bottom_at": "Γ", "least_direct_gap_eV": 2.69, "numerical_error_eV": 0.06, "quasiparticle_weight_at_valence_top": 0.76, "quasiparticle_weight_at_conduction_bottom": 0.8, "gap_between_the_same_states_in_r²SCAN_eV": 1.72, "gap_between_the_same_states_with_bare_exchange_eV": 7.9, "band_gap_with_spin_orbit_eV": 2.66, "least_direct_gap_with_spin_orbit_eV": 2.66}, "structure": {"cell": {"a": 4.044, "c": 49.432}, "sites": [["Mg", "3a", 0, 0, 0], ["Mg", "3a", 0, 0, 0.1969], ["Mg", "3a", 0, 0, 0.3988], ["Mg", "3a", 0, 0, 0.7978], ["Hg", "3a", 0, 0, 0.597], ["S", "3a", 0, 0, 0.1472], ["S", "3a", 0, 0, 0.3492], ["S", "3a", 0, 0, 0.5454], ["S", "3a", 0, 0, 0.7482], ["S", "3a", 0, 0, 0.9505]], "relaxed_in": "r²SCAN", "starting_structure": "a calculated one from the Alexandria database"}, "ground_state": {"method": "r²SCAN", "program": "dft", "energy_above_hull_meV_per_atom": 38, "band_gap_eV": 1.72, "band_gap_with_spin_orbit_eV": 1.69, "magnetic_order": "none"}, "notes_on_the_results": {"notes": ["On 25 k-points, with the screening and the empty bands cut off at 100 eV, G₀W₀'s gap is an unconverged 2.51 eV. Extrapolating the mesh, from 16 and 25 points, changes that by +0.01 eV. Extrapolating the basis, by runs with harder PAW files and cutoffs of up to 260 eV on a coarser mesh, and by a remainder that is fitted to higher cutoffs in small cells, changes it by +0.17 eV. An edge lies between the mesh's points, where the correction is interpolated. The numerical error is about ±0.06 eV, mostly from the basis."]}, "run_times": {"this_property": ["G₀W₀@r²SCAN quasiparticle energies with their ground state, 5 runs (10 atoms): from 11 s (4 k-points, 575 bands, 100 eV screening cutoff) to 44 s (4 k-points, 1,168 bands, 165 eV screening cutoff) on 4 vCPUs, summing to 2.0 min.", "G₀W₀@r²SCAN quasiparticle energies with their ground state (10 atoms, 4 k-points, 2,267 bands, 260 eV screening cutoff): 23 s on 16 vCPUs (AMD EPYC).", "r²SCAN single point with band energies, 2 runs (10 atoms, 49 k-points): 6 s (bands at 1 k-point) and 10 s (bands at 2 k-points) on 4 vCPUs (Intel Xeon).", "r²SCAN+SOC single point with band energies (10 atoms, 49 k-points, with a search for the band edges over many further k-points): 10 s on 16 vCPUs (AMD EPYC).", "Together these used 18 vCPU-minutes."]}}